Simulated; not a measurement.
{"material": "amorphous SiO₂/largely crystalline HfO₂ with an oxide layer of 75% Sr and 25% Nd", "family": "dipole layers between amorphous silica and largely crystalline hafnia", "design": {"dopant": "Nd", "codopant": "Sr", "share": 75}, "added_cations_1e14_per_cm2": {"Nd": 1.81, "Sr": 5.44}, "method": "Learned potentials made this structure. NEP89 quenched the two films, and PET-MAD relaxed them, and then, with every mass set to 25 u, melted the middle of the stack at 5000 K, held it at 3200 K for 4.5 ps, cooled it to 1400 K in 9 ps and then to 100 K, and relaxed it. r²SCAN in our DFT code at 500 eV (PAW, Γ point, dipole correction) then relaxed it for up to 12 steps, towards 0.12 eV/Å. Atoms tagged 0 stayed where the potentials put them, and those tagged 2 moved as one body. The undoped stacks' and crystalline oxides' values were calculated beforehand in our DFT code, with the same PAW files. A threshold shift is the vacuum step of a blank, which is the same stack with a layer of HfO₂, less this stack's. The learned potential is poor for open 4f shells, so it melted La in place of Nd, and only the DFT relaxation tells the two apart. There Nd is trivalent, with its 4f electrons held in the core, so their levels are left out of the gap.", "check_against_measurements": "This method missed its check: for six elements, differences between mean shifts were 0.32 V off, where 0.25 was allowed and predicting no change gives 0.44. That supports a large change's direction, and not its size. The other quantities are unchecked. No measured shift was compared for Nd. Measured with Sr alone, in other stacks: the most negative of five caps of unknown dose (Kirsch et al., Applied Physics Letters, 2008), whose shifts were 0.25 to 0.6 V in size (Sivasubramani et al., VLSI Symposium 2007).", "limits": "There is no silicon channel, gate metal or fixed charge, and the layer was put at the interface by hand. The potentials have no explicit long-range electrostatics. PET-MAD's energies favour large dipoles more than r²SCAN's do, so it probably exaggerates differences between layers. The slab's free faces can set its gap. The melt's height is fixed by an assumed volume for each oxide, which the added thickness mostly repeats.", "note": "This is one small glass. Its step scatters from glass to glass by 0.6 to 1.2 V, depending on the layer, so only the mean of many is a prediction. A state's shares are as our DFT code divides it among the atoms, and another division would give other shares.", "caution": "Some of these results are doubtful; see the notes after them.", "zero_of_the_shifts": "The blank only adds HfO₂ to HfO₂, which should shift nothing, yet its vacuum step lies 0.26 ± 0.05 V from that of the stack with no layer, for an unknown cause. So the zero of these shifts is unsure by about that much, and those from the blank were mostly more negative than the measured ones.", "threshold_shift_of_all_cells_V": {"mean": -0.955, "standard_error": 0.083, "cells": 128, "mean_from_the_stack_with_no_layer": -0.69}, "r2SCAN": {"vacuum_step_hafnia_less_silica_eV": -1.459, "slab_gap_eV": 4.171, "highest_filled_state_shares": {"Si": 0.04, "O": 0.95, "Hf": 0.0, "Nd": 0.0, "Sr": 0.01}, "lowest_empty_state_shares": {"Si": 0.01, "O": 0.45, "Hf": 0.41, "Nd": 0.01, "Sr": 0.12}, "threshold_shift_V": -0.167, "largest_force_left_eV_per_angstrom": 0.341, "dopants": {"Nd": {"effective_coordination_number": 4.06, "oxygen_bond_angstrom": 2.312, "share_of_its_oxygens_on_Si": 0.56, "share_of_its_oxygens_on_Hf": 0.44}, "Sr": {"effective_coordination_number": 5.31, "oxygen_bond_angstrom": 2.513, "share_of_its_oxygens_on_Si": 0.54, "share_of_its_oxygens_on_Hf": 0.5}}, "Si_O_Si_bridges": 42, "oxygens_on_one_Si": 12, "O_O_bonds": 0}, "structure_from_the_learned_potentials": {"cell_angstrom": [10.5, 10.5, 29.0], "elements": "Si Si O O Si O O Si O Si Si Si O O O O Si Si O O O O Si O O O O O Si O Si O O O O O Si O Si O Si O O O O O O O O O Si O Si Si Si Si O Si O O O O O Si Si O O O O O O Si O O O O O O Hf O O O O O Hf O O Hf O Hf O O Hf O O O Hf Hf O Hf Hf O O Hf O O O O Hf Hf O Hf Hf Hf O O O O Hf O O O O O O O Hf O Hf Hf O O Hf O O O O Hf Hf Hf O Hf O O O Nd Sr O O Sr O O Sr O O Sr Nd O Sr Sr O", "tags": "10011110111001011101001010100101101010011100011111101000111000010011101011221221211222222111112112122221121222212121111222111111212221212121112211111111111111111", "positions_angstrom": [[7.121, 4.88, 12.082], [10.06, 7.42, 6.189], [2.42, 7.739, 7.328], [3.334, 7.9, 9.638], [0.43, 2.545, 16.391], [0.884, 3.447, 9.452], [3.232, 6.116, 11.591], [6.4, 3.985, 6.736], [5.746, 2.168, 12.963], [4.303, 2.769, 13.535], [9.051, 10.094, 13.395], [7.18, 6.887, 5.883], [9.618, 8.591, 7.241], [7.972, 0.845, 13.259], [2.889, 2.609, 8.252], [0.491, 9.483, 9.644], [0.309, 4.743, 10.267], [8.087, 3.791, 9.361], [6.654, 5.325, 5.793], [0.366, 4.29, 11.804], [2.307, 5.9, 5.532], [6.117, 7.909, 5.152], [4.15, 4.795, 11.421], [0.992, 3.598, 6.726], [4.233, 4.348, 9.871], [8.722, 7.001, 5.323], [9.609, 7.876, 11.269], [6.251, 1.048, 8.3], [8.091, 9.01, 7.606], [7.876, 4.225, 13.328], [3.432, 8.661, 8.178], [2.151, 0.752, 10.486], [3.239, 1.632, 13.984], [0.709, 1.144, 8.173], [7.178, 4.037, 10.678], [4.889, 4.062, 7.305], [8.731, 7.412, 12.562], [2.571, 5.163, 8.006], [4.986, 8.916, 5.777], [1.64, 8.225, 11.648], [1.575, 0.144, 9.158], [10.294, 10.184, 12.25], [0.806, 8.001, 5.285], [0.138, 6.085, 6.95], [6.625, 2.439, 6.154], [6.784, 0.75, 10.89], [8.373, 2.149, 9.327], [5.507, 5.091, 12.222], [9.76, 9.922, 14.811], [9.329, 4.812, 9.6], [2.333, 7.096, 10.658], [2.778, 10.134, 8.171], [0.266, 8.987, 11.157], [1.266, 2.675, 8.061], [3.678, 4.028, 8.372], [6.469, 0.862, 6.675], [1.139, 6.152, 10.048], [6.453, 0.755, 12.461], [7.658, 6.409, 11.929], [7.447, 4.266, 7.935], [7.717, 10.283, 6.619], [4.834, 8.659, 7.384], [3.55, 8.438, 5.091], [7.411, 0.798, 9.408], [1.484, 5.181, 6.78], [7.299, 7.582, 7.369], [3.51, 3.548, 12.288], [8.012, 9.794, 9.067], [8.063, 8.819, 13.104], [5.354, 0.035, 5.75], [5.603, 10.069, 13.035], [2.321, 7.546, 5.713], [0.032, 9.6, 18.193], [5.204, 2.82, 18.187], [3.638, 4.354, 23.858], [6.083, 7.849, 23.906], [7.765, 0.869, 20.163], [6.403, 6.097, 22.094], [7.52, 0.849, 22.374], [0.052, 6.09, 18.171], [3.682, 6.094, 21.898], [7.811, 9.598, 18.196], [2.538, 7.833, 20.152], [8.937, 9.596, 21.897], [7.521, 4.348, 22.38], [8.891, 7.849, 23.855], [3.637, 0.85, 23.849], [2.272, 7.846, 22.376], [6.078, 0.844, 23.899], [1.28, 4.423, 18.51], [2.54, 0.774, 20.252], [9.804, 2.657, 15.282], [9.13, 9.59, 19.753], [7.721, 2.682, 18.206], [8.885, 0.851, 23.85], [3.692, 8.457, 15.249], [1.241, 7.849, 18.438], [10.185, 6.097, 23.483], [10.297, 7.846, 19.947], [2.272, 4.348, 22.38], [4.936, 9.595, 23.477], [6.402, 2.599, 22.092], [1.157, 9.598, 22.096], [6.487, 4.37, 18.727], [2.481, 2.57, 18.448], [6.082, 4.344, 23.909], [5.288, 9.531, 18.11], [8.93, 2.602, 21.898], [4.934, 6.095, 23.485], [2.268, 0.849, 22.378], [3.681, 2.605, 21.899], [9.196, 6.103, 19.772], [7.523, 7.846, 22.379], [3.936, 2.622, 19.837], [1.153, 6.096, 22.088], [10.443, 2.551, 17.993], [2.563, 9.647, 18.195], [7.786, 7.856, 20.174], [9.087, 2.569, 19.742], [8.889, 4.354, 23.855], [3.685, 9.594, 21.893], [1.152, 2.597, 22.088], [10.288, 0.892, 19.982], [7.808, 6.021, 18.302], [2.522, 4.417, 20.204], [1.378, 3.903, 16.376], [1.271, 0.754, 18.613], [5.057, 7.801, 19.92], [10.184, 9.596, 23.485], [3.91, 6.106, 19.773], [0.833, 7.845, 23.905], [0.828, 0.849, 23.907], [4.934, 2.597, 23.484], [5.074, 4.389, 20.168], [0.832, 4.345, 23.906], [7.792, 4.31, 20.276], [3.641, 7.848, 23.848], [3.942, 9.562, 19.719], [10.183, 2.598, 23.482], [6.512, 7.817, 18.411], [5.033, 0.861, 19.831], [6.473, 0.815, 18.349], [6.408, 9.596, 22.086], [8.931, 6.099, 21.897], [1.114, 7.852, 16.384], [5.702, 9.435, 15.23], [9.134, 7.881, 16.118], [6.665, 7.718, 16.381], [1.343, 1.158, 16.433], [3.914, 6.182, 16.004], [4.671, 3.738, 14.791], [5.258, 5.959, 18.108], [1.456, 2.075, 12.071], [2.603, 6.057, 18.165], [10.29, 4.274, 19.907], [10.223, 4.696, 13.98], [1.74, 9.525, 15.158], [9.547, 6.896, 13.847], [7.368, 2.626, 15.036], [3.71, 2.182, 16.367], [6.075, 0.984, 16.359]]}, "structure_after_r2SCAN": {"cell_angstrom": [10.5, 10.5, 29.0], "elements": "Si Si O O Si O O Si O Si Si Si O O O O Si Si O O O O Si O O O O O Si O Si O O O O O Si O Si O Si O O O O O O O O O Si O Si Si Si Si O Si O O O O O Si Si O O O O O O Si O O O O O O Hf O O O O O Hf O O Hf O Hf O O Hf O O O Hf Hf O Hf Hf O O Hf O O O O Hf Hf O Hf Hf Hf O O O O Hf O O O O O O O Hf O Hf Hf O O Hf O O O O Hf Hf Hf O Hf O O O Nd Sr O O Sr O O Sr O O Sr Nd O Sr Sr O", "tags": "10011110111001011101001010100101101010011100011111101000111000010011101011221221211222222111112112122221121222212121111222111111212221212121112211111111111111111", "positions_angstrom": [[7.054, 4.695, 12.068], [10.06, 7.42, 6.189], [2.42, 7.739, 7.328], [3.285, 7.909, 9.646], [0.188, 1.735, 15.689], [0.862, 3.442, 9.451], [3.215, 6.144, 11.597], [6.4, 3.985, 6.736], [5.556, 1.969, 12.73], [4.115, 2.557, 13.276], [8.772, 9.852, 13.231], [7.18, 6.887, 5.883], [9.618, 8.591, 7.241], [7.676, 0.55, 13.102], [2.889, 2.609, 8.252], [0.498, 9.436, 9.523], [0.264, 4.71, 10.291], [8.062, 3.736, 9.359], [6.654, 5.325, 5.793], [0.275, 4.294, 11.835], [2.307, 5.9, 5.532], [6.117, 7.909, 5.152], [4.101, 4.8, 11.395], [0.992, 3.598, 6.726], [4.245, 4.395, 9.846], [8.722, 7.001, 5.323], [9.468, 7.812, 10.866], [6.251, 1.048, 8.3], [8.091, 9.01, 7.606], [7.712, 4.114, 13.403], [3.432, 8.661, 8.178], [2.044, 0.722, 10.523], [2.988, 1.44, 13.511], [0.709, 1.144, 8.173], [7.125, 3.821, 10.686], [4.889, 4.062, 7.305], [8.718, 7.256, 12.2], [2.571, 5.163, 8.006], [4.986, 8.916, 5.777], [1.481, 8.167, 11.617], [1.572, 0.147, 9.148], [10.1, 9.98, 12.165], [0.806, 8.001, 5.285], [0.138, 6.085, 6.95], [6.625, 2.439, 6.154], [6.725, 0.688, 10.76], [8.421, 2.108, 9.269], [5.456, 5.046, 12.227], [9.357, 9.588, 14.674], [9.278, 4.771, 9.632], [2.292, 7.07, 10.635], [2.778, 10.134, 8.171], [0.133, 8.912, 10.974], [1.266, 2.675, 8.061], [3.678, 4.028, 8.372], [6.469, 0.862, 6.675], [1.12, 6.103, 10.04], [6.207, 0.542, 12.249], [7.699, 6.148, 11.719], [7.447, 4.266, 7.935], [7.717, 10.283, 6.619], [4.834, 8.659, 7.384], [3.55, 8.438, 5.091], [7.438, 0.783, 9.355], [1.484, 5.181, 6.78], [7.299, 7.582, 7.369], [3.392, 3.57, 12.189], [8.051, 9.784, 9.053], [7.868, 8.537, 12.81], [5.354, 0.035, 5.75], [5.328, 9.808, 12.626], [2.321, 7.546, 5.713], [-0.392, 8.783, 17.562], [4.861, 1.954, 17.674], [3.212, 3.543, 23.236], [5.657, 7.037, 23.283], [7.351, 0.08, 19.525], [5.977, 5.285, 21.471], [7.094, 0.037, 21.751], [-0.353, 5.24, 17.538], [3.256, 5.282, 21.275], [7.411, 8.784, 17.595], [2.112, 7.007, 19.553], [8.511, 8.785, 21.274], [7.094, 3.536, 21.757], [8.465, 7.037, 23.232], [3.211, 0.038, 23.226], [1.845, 7.034, 21.753], [5.652, 0.032, 23.276], [0.916, 3.62, 17.868], [2.1, -0.045, 19.627], [9.726, 2.008, 14.452], [8.736, 8.784, 19.142], [7.363, 1.947, 17.543], [8.458, 0.039, 23.228], [3.263, 7.88, 14.581], [0.845, 7.018, 17.788], [9.759, 5.285, 22.86], [9.877, 7.023, 19.291], [1.846, 3.536, 21.757], [4.51, 8.783, 22.855], [5.976, 1.787, 21.469], [0.731, 8.786, 21.473], [6.069, 3.583, 18.148], [2.09, 1.743, 17.851], [5.656, 3.532, 23.287], [4.877, 8.771, 17.522], [8.504, 1.79, 21.275], [4.508, 5.284, 22.863], [1.842, 0.037, 21.755], [3.255, 1.793, 21.276], [8.79, 5.274, 19.131], [7.097, 7.035, 21.756], [3.521, 1.81, 19.246], [0.726, 5.284, 21.466], [10.064, 1.69, 17.247], [2.138, 8.802, 17.613], [7.369, 7.05, 19.559], [8.702, 1.766, 19.087], [8.463, 3.543, 23.233], [3.258, 8.783, 21.27], [0.725, 1.786, 21.466], [9.882, 0.095, 19.318], [7.403, 5.226, 17.675], [2.11, 3.614, 19.583], [1.109, 3.119, 15.802], [0.871, -0.071, 17.943], [4.636, 7.02, 19.323], [9.758, 8.784, 22.862], [3.486, 5.316, 19.17], [0.407, 7.033, 23.283], [0.401, 0.037, 23.284], [4.507, 1.785, 22.862], [4.654, 3.593, 19.574], [0.406, 3.533, 23.283], [7.388, 3.509, 19.658], [3.214, 7.036, 23.225], [3.504, 8.765, 19.122], [9.756, 1.786, 22.86], [6.083, 7.026, 17.829], [4.607, 0.041, 19.28], [6.046, 0.022, 17.789], [5.981, 8.784, 21.463], [8.504, 5.287, 21.274], [0.65, 6.99, 15.759], [5.268, 8.782, 14.644], [8.663, 7.517, 15.689], [6.168, 6.981, 15.771], [1.095, 0.344, 15.739], [3.871, 5.577, 15.358], [4.497, 3.304, 14.666], [4.875, 5.192, 17.557], [1.125, 1.998, 12.088], [2.212, 5.273, 17.543], [9.892, 3.428, 19.246], [10.086, 4.571, 14.084], [1.18, 8.572, 14.32], [9.753, 6.888, 13.378], [7.183, 2.218, 14.878], [3.407, 1.374, 15.824], [5.753, 0.228, 15.782]]}, "notes_on_the_results": {"known_limit": "Where our DFT code holds a lanthanide's 4f shell in the core, it uses pslibrary's PAW files with an added f projector. That projector was set by agreement with VASP, so a repeat in VASP isn't wholly independent. "}, "run_times": ["melt and quench of 2 cells with the learned potential PET-MAD, 64 runs (161 atoms): 1,930 to 5,712 s each on 4 vCPUs (AMD EPYC, Intel Xeon).", "r²SCAN relaxation in our DFT code, 128 runs (161 atoms): 146 to 1,354 s each on 16 vCPUs (AMD EPYC, Intel Xeon).", "HSE06 single point in our DFT code, 4 runs (161 atoms): 535 to 1,103 s each on 16 vCPUs (AMD EPYC, Intel Xeon)."]}